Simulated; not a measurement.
{"formula": "IrBi2", "space_group": "P2_1/c", "property": "optical response and colour of a metal", "method": {"name": "r²SCAN+rVV10", "program": "dft", "known_error": "In our tests on 21 metals, its reflectance near 633 nm missed the measured one by 4 percentage points in the median, but by 19 to 28 in copper, TiN and AuAl₂, and in an earlier test by 38 in VN."}, "notes": ["The spectrum is that of independent particles, without local fields or spin–orbit coupling. The free electrons' damping isn't calculated, but taken as 0.1 eV. The transitions between bands are smeared by 0.1 eV, and their lifetimes, which would smooth peaks and dips, are left out.", "A reflectance is a flat surface's at normal incidence, and the colour is that of its mirror reflection in daylight. They and ε are means over polarisations. The film is free-standing and has that mean ε, and the sunlight is AM1.5G. The sphere is far smaller than the wavelength, and a value for a range is a mean over photon energy. The dip is the lowest clear local minimum from 390 to 750 nm, and its place is only rough."], "caution": "Some of these results are doubtful; see the notes after them.", "values": {"unscreened_plasma_energy_of_free_electrons_eV": null, "polarisation_of_plasmon_and_onset": "none, as they are those of the mean ε", "lowest_plasmon_eV": null, "interband_onset_eV": null, "reflectance_percent": {"450 nm": 55, "550 nm": 53, "633 nm": 51, "650 nm": 51}, "permittivity_at_633_nm": {"ε1": 16, "ε2": 24}, "dip_in_reflectance": {"wavelength_nm": 660, "reflectance_percent": 51}, "interband_ε2": {"0.5 eV": 14, "0.75 eV": 29, "1 eV": 33, "1.25 eV": 30, "1.5 eV": 26, "2 eV": 24, "3 eV": 26, "5 eV": 9.6}, "colour_CIELAB": {"L*": 78, "a*": 0, "b*": -2, "C*": 2}, "sunlight_absorbed_by_an_opaque_piece_percent": 45, "daylight_through_a_10_nm_film_percent": 16, "width_of_hyperbolic_range_eV": 0.0, "absorption_of_a_small_sphere_in_water_um2_per_um3": {"400 to 700 nm": 8.0, "700 to 1350 nm": 3.1}, "mean_interband_ε2_from_800_to_2500_nm": 28}, "structure": {"cell": {"a": 6.91, "b": 6.814, "c": 6.995, "beta": 115.94}, "sites": [["Ir", "4e", 0.228, 0.0014, 0.2105], ["Bi", "4e", 0.1541, 0.6396, 0.325], ["Bi", "4e", 0.3537, 0.1388, 0.622]], "relaxed_in": "r²SCAN+rVV10", "starting_structure": "a calculated one from the Materials Project"}, "ground_state": {"method": "r²SCAN+rVV10", "program": "dft", "energy_above_hull_meV_per_atom": 0, "magnetic_order": "none"}, "notes_on_the_results": {"notes": ["In this method it is a semimetal, whose few free carriers depend on how the Fermi level is smeared. Their plasma energy comes out about 1.2 eV (1.4 along b, 1.4 at 17° from c and 0.7 at 43° from a), which is too rough to count as a value, and the plasmon gets none either.", "Up to 8 eV, the mean ε₂ of the transitions between bands has local peaks of 33 at 1.0 eV and 26 at 2.9 eV. It is already over 1 at 0.3 eV, the lowest energy that is looked at, so no onset is given.", "At 633 nm, depending on the polarisation, the reflectance runs from 49 to 53%, a contrast of 4 points.", "The absorption of a small sphere of it in water has no strong, clear peak between 0.5 and 5 eV, but rises to 55 μm² per μm³ by 5 eV. The sphere's plasmon needs ε₁ near −3.5 and a small ε₂.", "From 3.04 eV to 3.52 eV, ε₁ is negative for one polarisation and positive for another. But to count as hyperbolic it has to be larger in size than ε₂ in both, and no such range is 0.05 eV wide. Within that stretch it comes nearest at 3.29 eV, where ε is −3.9 + 26i at 8° from c and 3.6 + 24i nearly perpendicular to the bc plane.", "The remaining notes are on the crystal's structure and ground state.", "The ground state's bands, in r²SCAN+rVV10, touch or overlap only slightly, and that functional can close a real gap.", "Spin–orbit coupling takes the ground state's density of states at the Fermi level from 0.07 to 0.05 per eV per atom."]}, "run_times": {"this_property": ["r²SCAN+rVV10 single point with independent-particle optics (12 atoms, 192 k-points, 103 empty bands): 69 min on 16 vCPUs (AMD EPYC)."]}}